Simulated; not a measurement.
{"formula": "LaIrGeO", "space_group": "P4/nmm", "property": "relaxed structure and formation energy", "method": {"name": "r²SCAN", "program": "our DFT code", "known_error": "On compounds other than oxides and halides in our tests, it missed measured formation enthalpies by 0.06 eV per atom and volumes by 1.6% on average. Its competing phases and elements may have used one too. Put on one zero, their energies agreed within 0.13 meV per atom in nine of ten, but about one magnetic run in fifty ended in another state."}, "notes": ["A learned potential took the relaxation's first steps, and DFT finished it. No distortion of lower symmetry was looked for, except any that an order of spins or orbitals brings, so the crystal may be unstable against one.", "The values with spin–orbit coupling rest on a further run, with no atom moved. All the others leave it out. In our tests on six compounds, our DFT code and VASP differed by 0.01 eV per atom on average in the coupling's effect on the formation energy.", "The hull is built from a list of measured and predicted phases of these elements, in the same method. Most of those were relaxed by a learned potential and then loosely by DFT, which in a few left the potential's cell as it was.", "In our tests the cohesive energies of 22 transition metals missed by 0.4 eV per atom on average, and a compound carries its elements' errors in proportion.", "The states at the Fermi level are averaged over about 0.1 eV.", "The formation energy is relative to double hcp La, fcc Ir, diamond Ge and O₂ molecules.", "Our list of phases has no other structure of this formula, so none was compared."], "structure": {"origin_choice": 2, "cell": {"a": 4.121, "c": 8.703}, "sites": [["La", "2c", 0.25, 0.25, 0.3625], ["Ir", "2a", 0.75, 0.25, 0], ["Ge", "2c", 0.25, 0.25, 0.8471], ["O", "2b", 0.75, 0.25, 0.5]], "relaxed_in": "r²SCAN", "before_relaxation": {"source": "a calculated one from the Alexandria database", "space_group": "P4/nmm", "origin_choice": 2, "cell": {"a": 4.155, "c": 8.661}, "sites": [["La", "2c", 0.25, 0.25, 0.363], ["Ir", "2a", 0.75, 0.25, 0], ["Ge", "2c", 0.25, 0.25, 0.8443], ["O", "2b", 0.75, 0.25, 0.5]]}}, "values": {"formation_energy_eV_per_atom": -2.001, "energy_above_hull_meV_per_atom": 0, "cohesive_energy_eV_per_atom": 6.44, "band_gap_eV": 0.0, "states_at_fermi_level_per_eV_per_atom": 0.18, "unenhanced_sommerfeld_coefficient_mJ_per_K2_per_mol_of_atoms": 0.42, "density_g_per_cm3": 9.43, "volume_Å3_per_atom": 18.48, "magnetic_order": "none", "formation_energy_with_spin_orbit_eV_per_atom": -1.989, "band_gap_with_spin_orbit_eV": 0.0, "states_at_fermi_level_with_spin_orbit_per_eV_per_atom": 0.2, "dimensions_of_bonding": 3, "is_polar": false, "nearest_neighbours_Å": {"La–O": 2.38, "Ir–Ge": 2.45}, "neighbours": {"La": "4 O at 2.38 Å, 4 Ge at 3.44 Å, 4 Ir at 3.77 Å and 4 La at 3.77 Å", "Ir": "4 Ge at 2.45 Å and 4 Ir at 2.91 Å", "Ge": "4 Ir at 2.45 Å and 4 La at 3.44 Å", "O": "4 La at 2.38 Å [OLa₄ tetrahedron, angles 105 to 120°]"}, "shortest_distances_of_other_pairs_Å": {"Ge–Ge": 3.95}, "lowest_mixture_of_other_formulas": [{"formula": "La2O3", "space_group": "P-3m1", "share_of_atoms": 0.417, "formation_energy_eV_per_atom": -3.683, "structure_is_from": "the Materials Project"}, {"formula": "LaIr2Ge2", "space_group": "P4/nmm", "share_of_atoms": 0.417, "formation_energy_eV_per_atom": -0.869, "structure_is_from": "the Materials Project"}, {"formula": "IrGe", "space_group": "Pnma", "share_of_atoms": 0.167, "formation_energy_eV_per_atom": -0.335, "structure_is_from": "the Materials Project"}], "energy_above_that_mixture_meV_per_atom": -49}, "notes_on_the_results": {"notes": ["Through its 4 O, La shares edges with 4 La, and corners with 4 La (La–O–La 120°). That count leaves out Ir and Ge.", "The relaxed crystal is itself among the listed phases, one from Alexandria.", "No lower state came from starting with parallel spins.", "Its electrons could fill whole bands, but these overlap the next by at least 1.13 eV."]}, "run_times": {"relaxation_and_ground_state": ["The learned potential PET-MAD, first guess at the structure, which DFT may not use (8 atoms): 10 s on 4 vCPUs (AMD EPYC).", "Our DFT code, r²SCAN single point, 5 runs (8 atoms): from 9 s (64 k-points, spin-polarised) to 21 s (576 k-points) on 4 vCPUs (AMD EPYC), summing to 69 s.", "Our DFT code, r²SCAN relaxation (8 atoms, 294 k-points, 6 steps): 22 s on 4 vCPUs (AMD EPYC).", "Our DFT code, r²SCAN relaxation (8 atoms, 576 k-points, 6 steps): 13 s on 16 vCPUs (AMD EPYC).", "Our DFT code, r²SCAN single point with band energies (8 atoms, 294 k-points, bands at 160 k-points): 19 s on 4 vCPUs (AMD EPYC).", "Our DFT code, r²SCAN single point with density of states (8 atoms, 128 k-points, 1,024-point k-mesh for the density of states): 11 s on 4 vCPUs (AMD EPYC).", "Our DFT code, r²SCAN+SOC single point with density of states (8 atoms, 128 k-points, 1,024-point k-mesh for the density of states): 15 s on 16 vCPUs (AMD EPYC).", "Together these used 16 vCPU-minutes."]}}